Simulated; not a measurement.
{"formula": "SrBi6O4(PO4)4", "space_group": "P-1", "property": "Bader charges", "method": {"name": "r²SCAN, with Bader's analysis of the density", "program": "our DFT code", "known_error": "In our tests on over 100 crystals, our DFT code's and VASP's mean charges of an element differed by 0.01 e in the median, and by about 0.3 e at most, in perchlorates, where our DFT code's match a calculation with all the electrons."}, "notes": ["Sites are numbered by element in the order of the structure's list, and are given only where an element's atoms differ by 0.05 e or more.", "A Bader charge is not an oxidation state: in a salt it's usually smaller, and in an alloy it also counts how the atoms share the space.", "Our own script averages the atoms' charges, and gives any maximum of the density on a bond between two like atoms of a non-metal or metalloid to those atoms.", "The values leave out spin–orbit coupling.", "The remaining notes are on the crystal's structure and ground state.", "With spin–orbit coupling a gap in r²SCAN is usually too narrow, so it needn't be nearer the real one than the gap without."], "values": {"mean_charges_e": {"Sr": 1.68, "Bi": 2.06, "P": 3.86, "O": -1.47}, "charges_of_unlike_sites_e": {"Bi1": 2.03, "Bi2": 2.04, "Bi3": 2.11, "O1": -1.53, "O2": -1.55, "O3": -1.55, "O4": -1.51, "O5": -1.53, "O6": -1.23, "O7": -1.55, "O8": -1.51, "O9": -1.23, "O10": -1.53}, "mean_basin_volumes_Å3": {"Sr": 16.0, "Bi": 18.1, "P": 2.8, "O": 14.5}}, "structure": {"cell": {"a": 6.979, "b": 7.625, "c": 9.215, "alpha": 107.25, "beta": 93.22, "gamma": 112.18}, "sites": [["Sr", "1a", 0, 0, 0], ["Bi", "2i", 0.1941, 0.6954, 0.6731], ["Bi", "2i", 0.3322, 0.1262, 0.5102], ["Bi", "2i", 0.4352, 0.7892, 0.0837], ["P", "2i", 0.0475, 0.2684, 0.7581], ["P", "2i", 0.3456, 0.3982, 0.2576], ["O", "2i", 0.0477, 0.7891, 0.4142], ["O", "2i", 0.1228, 0.8269, 0.1556], ["O", "2i", 0.1288, 0.261, 0.2782], ["O", "2i", 0.1493, 0.5005, 0.8333], ["O", "2i", 0.2123, 0.1779, 0.76], ["O", "2i", 0.3226, 0.9057, 0.9011], ["O", "2i", 0.353, 0.3261, 0.0844], ["O", "2i", 0.3737, 0.6196, 0.314], ["O", "2i", 0.4449, 0.9702, 0.6343], ["O", "2i", 0.4805, 0.6218, 0.6457]], "relaxed_in": "r²SCAN", "starting_structure": "a measured one from the Crystallography Open Database"}, "ground_state": {"method": "r²SCAN", "program": "our DFT code", "energy_above_hull_meV_per_atom": 0, "magnetic_order": "none"}, "notes_on_the_results": {"notes": ["The remaining notes are on the crystal's structure and ground state.", "Without spin–orbit coupling, a wide gap in r²SCAN of an oxide of Bi is typically within about 10% of the measured edge of absorption."]}, "run_times": {"this_property": ["Our DFT code, r²SCAN single point with Bader charges (31 atoms, 100 k-points): 28 s on 16 vCPUs (AMD EPYC)."]}}